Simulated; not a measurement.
{"formula": "C11H11Br2NO5", "space_group": "P-1", "property": "band gap", "method": {"name": "HSE06, without phonons or spin–orbit coupling, but for the values that name the coupling", "program": "dft", "known_error": ""}, "notes": ["Coordinates of k are in the reciprocal axes of the conventional cell."], "values": {"band_gap_eV": 3.01, "gap_type": "indirect", "valence_top_at": "zone-boundary point k = (0, 0.5, 0)", "conduction_bottom_at": "zone-boundary point k = (0.5, 0, 0)", "least_direct_gap_eV": 3.1, "least_direct_gap_at": "zone-boundary point k = (0.5, 0, 0)", "band_gap_with_spin_orbit_eV": 3.01}, "structure": {"cell": {"a": 6.376, "b": 10.411, "c": 10.999, "alpha": 64.72, "beta": 78.6, "gamma": 79.47}, "sites": [["C", "2i", -0.0189, 0.0126, 0.3223], ["C", "2i", 0.0911, 0.1972, 0.6833], ["C", "2i", 0.0885, 0.6913, 0.3631], ["C", "2i", 0.0937, 0.6261, 0.1748], ["C", "2i", 0.1464, 0.3178, 0.8264], ["C", "2i", 0.1717, 0.6025, 0.3029], ["C", "2i", 0.1988, 0.2009, 0.7752], ["C", "2i", 0.2377, 0.7146, 0.0467], ["C", "2i", 0.2769, 0.6218, 0.9708], ["C", "2i", 0.3906, 0.6524, 0.8326], ["C", "2i", 0.4158, 0.1792, 0.3542], ["H", "2i", 0.0232, 0.9255, 0.7865], ["H", "2i", 0.0831, 0.9199, 0.6228], ["H", "2i", 0.147, 0.9697, 0.3406], ["H", "2i", 0.1569, 0.8201, 0.9915], ["H", "2i", 0.2144, 0.3528, 0.9743], ["H", "2i", 0.2365, 0.4074, 0.7549], ["H", "2i", 0.3071, 0.5225, 0.3351], ["H", "2i", 0.2593, 0.2429, 0.3492], ["H", "2i", 0.3899, 0.729, 0.0688], ["H", "2i", 0.3996, 0.0668, 0.3874], ["H", "2i", 0.5029, 0.1944, 0.4219], ["O", "2i", 0.1105, 0.4862, 0.1644], ["O", "2i", 0.1538, 0.1009, 0.6263], ["O", "2i", 0.2048, 0.2694, 0.9569], ["O", "2i", 0.4128, 0.5725, 0.7754], ["O", "2i", 0.4644, 0.7791, 0.7801], ["N", "2i", 0.2097, 0.4986, 0.0389], ["Br", "2i", 0.2016, 0.6723, 0.5178], ["Br", "2i", 0.4447, 0.0728, 0.8282]], "relaxed_in": "r²SCAN+rVV10", "starting_structure": "a measured one from the Crystallography Open Database"}, "ground_state": {"method": "r²SCAN+rVV10", "program": "dft", "energy_above_hull_meV_per_atom": 393, "band_gap_eV": 2.13, "magnetic_order": "none"}, "notes_on_the_results": {"notes": ["Spin–orbit coupling doesn't change the gap in r²SCAN on this structure, and so is taken not to change HSE06's.", "The remaining notes are on the crystal's structure and ground state.", "Its volume ends 6% smaller than in the measured structure from which it began. The calculation leaves out thermal and zero-point expansion."]}, "run_times": {"this_property": ["HSE06 single point with band energies (60 atoms, 18 k-points, bands at 6 k-points): 48 s on 32 vCPUs (Intel Xeon).", "r²SCAN single point, 2 runs (60 atoms): 14 s (18 k-points) and 32 s (72 k-points) on 16 vCPUs (Intel Xeon).", "r²SCAN single point with band energies, 3 runs (60 atoms, 18 k-points): from 15 s (bands at 15 k-points) to 49 s (bands at 82 k-points) on 16 vCPUs (Intel Xeon), summing to 84 s.", "r²SCAN+SOC single point with band energies (60 atoms, 18 k-points, with a search for the band edges over many further k-points): 68 s on 16 vCPUs (Intel Xeon).", "Together these used 78 vCPU-minutes.", "Of these, the runs added for a study of the band edges with spin–orbit coupling (methods run: r²SCAN, r²SCAN+SOC) used 53 vCPU-minutes.", "A calculation may also rest on runs that weren't added for it."]}}